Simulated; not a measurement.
{"formula": "Fr2KMnF6", "space_group": "I4/mmm", "property": "magnetic ground state among collinear orders", "method": {"name": "r²SCAN+U (U = 1.7 eV on Mn)", "program": "dft", "known_error": "On oxides and halides with a U in our tests, it told rightly whether a magnet has a net moment or is an antiferromagnet in 158 of 184, missed measured ordered moments by 0.3 μB on average, and gave an order to 10 of 11 that really have none."}, "notes": ["The moments are spins alone, and a site's is that within a sphere whose radius is about 0.4 of its atom's shortest bond.", "A label such as F1 counts that element's sites, in the structure's order.", "The values with spin–orbit coupling rest on a further run, with no atom moved and the spins started along c. All the others leave it out.", "Nearly all the compounds of Fr from which the hull is built are copies of like elements' compounds, so a missing competing phase is likelier than usual.", "In our tests on five chlorides and bromides, the gap in r²SCAN with a U was up to 1.5 eV too narrow. We have tested no fluoride, whose gap may be several eV too narrow."], "caution": "Some of these results are doubtful; see the notes after them.", "structure": {"cell": {"a": 6.37, "c": 9.421}, "sites": [["Fr", "4d", 0, 0.5, 0.25], ["K", "2a", 0, 0, 0], ["Mn", "2b", 0, 0, 0.5], ["F", "4e", 0, 0, 0.2754], ["F", "8h", 0.2915, 0.2915, 0]], "relaxed_in": "r²SCAN+U (U = 1.7 eV on Mn)", "starting_structure": "a guess, made by putting other elements into another crystal's structure, with its cell estimated from like compounds, by learned potentials and a fit to DFT's volumes"}, "values": {"magnetic_order": "ferromagnetic", "kind_of_order_is_decided_in_this_method": false, "net_moment_μB_per_formula_unit": 4.0, "magnetisation_T": 0.24, "site_moments_μB": {"Mn": 3.31, "F1": 0.06}, "with_spin_orbit": {"sizes_of_spin_moments_μB": {"Mn": 3.31}, "net_spin_moment_μB_per_formula_unit": 4.0}, "without_it_on_the_same_k_points": {"sizes_of_spin_moments_μB": {"Mn": 3.31}, "net_spin_moment_μB_per_formula_unit": 4.0}, "list_of_orders": [{"order": "spins opposed in none of the Mn–Mn pairs at 6.37 Å and all at 6.52 Å", "energy_meV_per_magnetic_atom": -0.1}, {"order": "spins opposed in half of the Mn–Mn pairs at 6.37 Å and half at 6.52 Å", "energy_meV_per_magnetic_atom": 0.0}, {"order": "parallel spins", "energy_meV_per_magnetic_atom": 0}, {"order": "spins opposed in all of the Mn–Mn pairs at 6.37 Å and half at 6.52 Å", "energy_meV_per_magnetic_atom": 0.0}]}, "ground_state": {"method": "r²SCAN+U", "program": "dft", "energy_above_hull_meV_per_atom": 0}, "notes_on_the_results": {"notes": ["By their coarse meshes of k-points, the list's energies can be several meV off.", "The lowest orders that were compared lie within 1 meV per magnetic atom of each other, so in this method the crystal would order only below about 10 K, if at all, unless other pairs of spins couple more strongly.", "The magnetic order is undecided, since the lowest states are too close to rank with confidence. One of them has opposed spins and no net moment, and the values are for another.", "This is the lowest state found from four collinear starts. The list's distances and energies, per Mn, are from rougher runs with fewer k-points, on the structure relaxed from parallel spins. With the full k-points, and relaxed only where that promised a gain, the best other state lies within 0.1 meV per Mn of it. In the rougher runs, an opposed order at 0.0 meV per Mn has a gap in r²SCAN+U that is 0.12 eV wider than parallel spins'.", "The electrons with a U may settle in several states, and this is the lowest that a search found in this cell."]}}